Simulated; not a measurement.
{"formula": "Ca3Ru2O7", "space_group": "Cmc2_1", "property": "infrared spectrum", "method": {"name": "PBEsol+U (U = 3.5 eV on Ru), from the harmonic vibrations at Γ and the Born charges", "program": "dft", "known_error": "In our tests of r²SCAN on 200 measured infrared and Raman lines of 41 crystals, half of the frequencies were within 1.6% and nine in ten within 7%, soft ones worst, but no intensity was compared with a measurement; none of those tests was on a magnet or was in PBEsol+U."}, "notes": ["By symmetry, the optical modes are 35A + 34B, seen in both Raman and infrared spectra.", "Only a few kinds of bond are examined in naming a mode's motion, so it may also stretch others.", "The lines are at their harmonic, transverse frequencies. Stability away from Γ wasn't calculated. Intensities are areas, averaged over directions and for a mole of the formula as it's written. A relative one has the largest as 100. Brackets give the direction of the field that is absorbed. Only the main shares of the kinetic energy are given.", "HSE06, or a U, can also open a gap in a crystal that is really a metal, and an insulator's response then doesn't apply to it.", "The remaining notes are on the crystal's structure and ground state.", "Without a U, r²SCAN can turn an insulating oxide or halide with moments into a metal.", "r²SCAN can give a metal moments that are too large, or that the real one lacks, and can choose the wrong order."], "caution": "Some of these results are doubtful; see the notes after them.", "structure": {"cell": {"a": 19.456, "b": 5.373, "c": 5.548}, "sites": [["Ca", "4a", 0, 0.2339, 0], ["Ca", "8b", 0.1883, 0.2431, 0.1151], ["Ru", "8b", 0.0988, 0.2525, 0.5595], ["O", "4a", 0, 0.3379, 0.5803], ["O", "8b", 0.0806, 0.052, 0.26], ["O", "8b", 0.1169, 0.4503, 0.8541], ["O", "8b", 0.1986, 0.1795, 0.5381]], "relaxed_in": "r²SCAN", "starting_structure": "a calculated one from the Materials Project"}, "values": {"infrared_active_lines": 69, "strongest_line_cm-1": 521, "its_intensity_km_per_mol": 2571, "total_intensity_km_per_mol": 14192, "highest_polar_longitudinal_frequency_cm-1": 693, "lines": [{"frequency_cm-1": 97, "symmetry": "A (∥ b)", "relative_intensity": 0, "raman_active": true, "kinetic_energy": "Ru 53%, O 27%, Ca 19%"}, {"frequency_cm-1": 103, "symmetry": "B (⊥ b)", "relative_intensity": 0, "raman_active": true, "kinetic_energy": "Ru 53%, O 26%, Ca 21%"}, {"frequency_cm-1": 140, "symmetry": "B (⊥ b)", "relative_intensity": 0, "raman_active": true, "kinetic_energy": "Ca 81%, O 15%"}, {"frequency_cm-1": 142, "symmetry": "A (∥ b)", "relative_intensity": 0, "raman_active": true, "kinetic_energy": "Ca 72%"}, {"frequency_cm-1": 153, "symmetry": "A (∥ b)", "relative_intensity": 0, "raman_active": true, "kinetic_energy": "Ca 64%, O 24%"}, {"frequency_cm-1": 160, "symmetry": "A (∥ b)", "relative_intensity": 0, "raman_active": true, "kinetic_energy": "Ca 65%, O 20%, Ru 15%"}, {"frequency_cm-1": 165, "symmetry": "A (∥ b)", "relative_intensity": 0, "raman_active": true, "kinetic_energy": "Ca 49%, O 44%"}, {"frequency_cm-1": 168, "symmetry": "B (⊥ b)", "relative_intensity": 3, "raman_active": true, "kinetic_energy": "O 54%, Ca 30%, Ru 16%"}, {"frequency_cm-1": 178, "symmetry": "B (⊥ b)", "relative_intensity": 1, "raman_active": true, "kinetic_energy": "Ca 40%, O 36%, Ru 24%"}, {"frequency_cm-1": 183, "symmetry": "A (∥ b)", "relative_intensity": 0, "raman_active": true, "kinetic_energy": "Ca 71%, Ru 16%"}, {"frequency_cm-1": 188, "symmetry": "B (⊥ b)", "relative_intensity": 13, "raman_active": true, "kinetic_energy": "Ca 67%, O 21%"}, {"frequency_cm-1": 190, "symmetry": "A (∥ b)", "relative_intensity": 0, "raman_active": true, "kinetic_energy": "Ru 47%, Ca 35%, O 18%"}, {"frequency_cm-1": 193, "symmetry": "A (∥ b)", "relative_intensity": 2, "raman_active": true, "kinetic_energy": "Ru 56%, O 28%, Ca 16%"}, {"frequency_cm-1": 200, "symmetry": "B (⊥ b)", "relative_intensity": 0, "raman_active": true, "kinetic_energy": "Ca 72%, Ru 17%"}, {"frequency_cm-1": 211, "symmetry": "A (∥ b)", "relative_intensity": 0, "raman_active": true, "kinetic_energy": "Ca 67%, Ru 23%"}, {"frequency_cm-1": 217, "symmetry": "A (∥ b)", "relative_intensity": 2, "raman_active": true, "kinetic_energy": "Ca 58%, Ru 32%"}, {"frequency_cm-1": 218, "symmetry": "B (⊥ b)", "relative_intensity": 2, "raman_active": true, "kinetic_energy": "Ca 71%, Ru 21%"}, {"frequency_cm-1": 221, "symmetry": "B (⊥ b)", "relative_intensity": 1, "raman_active": true, "kinetic_energy": "O 46%, Ca 41%"}, {"frequency_cm-1": 224, "symmetry": "B (⊥ b)", "relative_intensity": 4, "raman_active": true, "kinetic_energy": "O 54%, Ca 37%"}, {"frequency_cm-1": 229, "symmetry": "A (∥ b)", "relative_intensity": 0, "raman_active": true, "kinetic_energy": "Ca 53%, O 33%"}, {"frequency_cm-1": 230, "symmetry": "B (⊥ b)", "relative_intensity": 0, "raman_active": true, "kinetic_energy": "Ca 60%, Ru 29%"}, {"frequency_cm-1": 231, "symmetry": "A (∥ b)", "relative_intensity": 1, "raman_active": true, "kinetic_energy": "O 54%, Ca 34%"}, {"frequency_cm-1": 244, "symmetry": "B (⊥ b)", "relative_intensity": 5, "raman_active": true, "kinetic_energy": "Ca 81%"}, {"frequency_cm-1": 248, "symmetry": "A (∥ b)", "relative_intensity": 0, "raman_active": true, "kinetic_energy": "O 57%, Ca 36%"}, {"frequency_cm-1": 249, "symmetry": "A (∥ b)", "relative_intensity": 0, "raman_active": true, "kinetic_energy": "Ca 46%, O 44%"}, {"frequency_cm-1": 249, "symmetry": "B (⊥ b)", "relative_intensity": 6, "raman_active": true, "kinetic_energy": "Ca 79%, O 15%"}, {"frequency_cm-1": 260, "symmetry": "A (∥ b)", "relative_intensity": 3, "raman_active": true, "kinetic_energy": "O 69%, Ca 21%"}, {"frequency_cm-1": 267, "symmetry": "B (⊥ b)", "relative_intensity": 1, "raman_active": true, "kinetic_energy": "O 61%, Ru 30%"}, {"frequency_cm-1": 271, "symmetry": "B (⊥ b)", "relative_intensity": 5, "raman_active": true, "kinetic_energy": "Ru 53%, O 27%, Ca 21%"}, {"frequency_cm-1": 276, "symmetry": "A (∥ b)", "relative_intensity": 10, "raman_active": true, "kinetic_energy": "O 52%, Ca 39%"}, {"frequency_cm-1": 282, "symmetry": "B (⊥ b)", "relative_intensity": 10, "raman_active": true, "kinetic_energy": "O 86%"}, {"frequency_cm-1": 292, "symmetry": "A (∥ b)", "relative_intensity": 0, "raman_active": true, "kinetic_energy": "O 60%, Ca 32%"}, {"frequency_cm-1": 302, "symmetry": "B (⊥ b)", "relative_intensity": 8, "raman_active": true, "kinetic_energy": "O 69%, Ca 19%"}, {"frequency_cm-1": 305, "symmetry": "A (∥ b)", "relative_intensity": 0, "raman_active": true, "kinetic_energy": "O 61%, Ru 22%, Ca 18%"}, {"frequency_cm-1": 309, "symmetry": "B (⊥ b)", "relative_intensity": 1, "raman_active": true, "kinetic_energy": "O 45%, Ru 30%, Ca 25%"}, {"frequency_cm-1": 312, "symmetry": "A (∥ b)", "relative_intensity": 0, "raman_active": true, "kinetic_energy": "O 51%, Ca 24%, Ru 24%"}, {"frequency_cm-1": 317, "symmetry": "B (⊥ b)", "relative_intensity": 5, "raman_active": true, "kinetic_energy": "O 54%, Ca 26%, Ru 19%"}, {"frequency_cm-1": 326, "symmetry": "A (∥ b)", "relative_intensity": 7, "raman_active": true, "kinetic_energy": "O 53%, Ru 38%"}, {"frequency_cm-1": 328, "symmetry": "B (⊥ b)", "relative_intensity": 0, "raman_active": true, "kinetic_energy": "O 63%, Ru 28%"}, {"frequency_cm-1": 340, "symmetry": "A (∥ b)", "relative_intensity": 2, "raman_active": true, "kinetic_energy": "O 70%, Ru 20%"}, {"frequency_cm-1": 350, "symmetry": "B (⊥ b)", "relative_intensity": 5, "raman_active": true, "kinetic_energy": "O 74%, Ru 16%"}, {"frequency_cm-1": 352, "symmetry": "A (∥ b)", "relative_intensity": 38, "raman_active": true, "kinetic_energy": "O 73%, Ru 23%"}, {"frequency_cm-1": 377, "symmetry": "B (⊥ b)", "relative_intensity": 11, "raman_active": true, "kinetic_energy": "O 74%, Ru 19%"}, {"frequency_cm-1": 384, "symmetry": "A (∥ b)", "relative_intensity": 2, "raman_active": true, "kinetic_energy": "O 86%"}, {"frequency_cm-1": 396, "symmetry": "B (⊥ b)", "relative_intensity": 0, "raman_active": true, "kinetic_energy": "O 80%"}, {"frequency_cm-1": 398, "symmetry": "A (∥ b)", "relative_intensity": 0, "raman_active": true, "kinetic_energy": "O 90%"}, {"frequency_cm-1": 399, "symmetry": "B (⊥ b)", "relative_intensity": 2, "raman_active": true, "kinetic_energy": "O 88%"}, {"frequency_cm-1": 403, "symmetry": "A (∥ b)", "relative_intensity": 0, "raman_active": true, "kinetic_energy": "O 92%"}, {"frequency_cm-1": 416, "symmetry": "B (⊥ b)", "relative_intensity": 10, "raman_active": true, "kinetic_energy": "O 88%"}, {"frequency_cm-1": 417, "symmetry": "A (∥ b)", "relative_intensity": 6, "raman_active": true, "kinetic_energy": "O 86%"}, {"frequency_cm-1": 429, "symmetry": "B (⊥ b)", "relative_intensity": 8, "raman_active": true, "kinetic_energy": "O 91%"}, {"frequency_cm-1": 443, "symmetry": "B (⊥ b)", "relative_intensity": 10, "raman_active": true, "kinetic_energy": "O 89%"}, {"frequency_cm-1": 445, "symmetry": "A (∥ b)", "relative_intensity": 1, "raman_active": true, "kinetic_energy": "O 89%"}, {"frequency_cm-1": 462, "symmetry": "B (⊥ b)", "relative_intensity": 25, "raman_active": true, "kinetic_energy": "O 87%"}, {"frequency_cm-1": 478, "symmetry": "A (∥ b)", "relative_intensity": 5, "raman_active": true, "kinetic_energy": "O 88%"}, {"frequency_cm-1": 521, "symmetry": "B (⊥ b)", "relative_intensity": 100, "raman_active": true, "kinetic_energy": "O 91%", "motion": "stretches Ru–O"}, {"frequency_cm-1": 525, "symmetry": "A (∥ b)", "relative_intensity": 4, "raman_active": true, "kinetic_energy": "O 89%", "motion": "stretches Ru–O"}, {"frequency_cm-1": 529, "symmetry": "B (⊥ b)", "relative_intensity": 55, "raman_active": true, "kinetic_energy": "O 92%", "motion": "stretches Ru–O"}, {"frequency_cm-1": 530, "symmetry": "A (∥ b)", "relative_intensity": 56, "raman_active": true, "kinetic_energy": "O 93%", "motion": "stretches Ru–O"}, {"frequency_cm-1": 559, "symmetry": "B (⊥ b)", "relative_intensity": 27, "raman_active": true, "kinetic_energy": "O 91%", "motion": "stretches Ru–O"}, {"frequency_cm-1": 561, "symmetry": "A (∥ b)", "relative_intensity": 54, "raman_active": true, "kinetic_energy": "O 90%", "motion": "stretches Ru–O"}, {"frequency_cm-1": 568, "symmetry": "B (⊥ b)", "relative_intensity": 32, "raman_active": true, "kinetic_energy": "O 91%", "motion": "stretches Ru–O"}, {"frequency_cm-1": 599, "symmetry": "A (∥ b)", "relative_intensity": 0, "raman_active": true, "kinetic_energy": "O 98%", "motion": "stretches Ru–O"}, {"frequency_cm-1": 625, "symmetry": "B (⊥ b)", "relative_intensity": 0, "raman_active": true, "kinetic_energy": "O 99%", "motion": "stretches Ru–O"}, {"frequency_cm-1": 631, "symmetry": "A (∥ b)", "relative_intensity": 0, "raman_active": true, "kinetic_energy": "O 91%", "motion": "stretches Ru–O"}, {"frequency_cm-1": 648, "symmetry": "A (∥ b)", "relative_intensity": 2, "raman_active": true, "kinetic_energy": "O 97%", "motion": "stretches Ru–O"}, {"frequency_cm-1": 663, "symmetry": "B (⊥ b)", "relative_intensity": 0, "raman_active": true, "kinetic_energy": "O 98%", "motion": "stretches Ru–O"}, {"frequency_cm-1": 688, "symmetry": "B (⊥ b)", "relative_intensity": 0, "raman_active": true, "kinetic_energy": "O 99%", "motion": "stretches Ru–O"}, {"frequency_cm-1": 693, "symmetry": "A (∥ b)", "relative_intensity": 0, "raman_active": true, "kinetic_energy": "O 99%", "motion": "stretches Ru–O"}]}, "ground_state": {"method": "r²SCAN", "program": "dft", "energy_above_hull_meV_per_atom": 7, "magnetic_order": "ferromagnetic", "kind_of_order_is_decided_in_this_method": false}, "notes_on_the_results": {"notes": ["In r²SCAN the gap is under 0.3 eV, so the crystal was relaxed again in PBEsol+U, with a U of 3.5 eV on Ru. These results are for that crystal, and the structure that is given is the one from which it began. The new cell is 0.8% smaller, with the space group P2_1, and its gap on the k-mesh is 0.59 eV. Any axes, sites and symmetries in these results are that group's.", "The Born charges, as means over directions and each element's atoms, are 2.58 for Ca, 4.83 for Ru and −2.49 for O. A line's dipole needn't follow from the mean Born charges, since their principal values run from 1.26 to 3.67 for Ca, from 3.29 to 6.94 for Ru and from −5.30 to −0.83 for O.", "The crystal has no gap in r²SCAN, and a separate run found one of 0.52 eV in HSE06.", "The remaining notes are on the crystal's structure and ground state.", "Learned potentials relaxed some other structures of this formula and put them higher, and DFT didn't calculate them, so one may still be lower.", "The magnetic order is undecided, since the lowest states are too close to rank with confidence.", "The ground state leaves out spin–orbit coupling, which is strong on Ru, and can change or remove the moments, and with them the order and any gap."]}, "run_times": {"this_property": ["PBEsol+U single point, 10 runs (24 atoms, spin-polarised): from 27 s to 2.3 min (both of those: 36 k-points) on 4 vCPUs, summing to 10 min.", "PBEsol+U single point (24 atoms, 192 k-points, spin-polarised): 73 s on 16 vCPUs (AMD EPYC).", "PBEsol+U search for the lowest filling of the orbitals, 3 runs (24 atoms, spin-polarised, light settings): from 38 s (12 k-points) to 6.4 min (15 k-points) on 4 vCPUs, summing to 12 min.", "PBEsol+U relaxation, 4 runs (24 atoms, spin-polarised): from 46 s (72 k-points, 2 steps) to 2.1 min (72 k-points, 8 steps) on 16 vCPUs (AMD EPYC), summing to 6.0 min.", "PBEsol+U single point with band energies, 2 runs (24 atoms, 140 k-points, spin-polarised): 52 s (bands at 35 k-points) and 66 s (bands at 149 k-points) on 16 vCPUs (AMD EPYC).", "PBEsol+U DFPT Γ-point phonons, permittivity and Born charges with their ground state (24 atoms, 72 k-points, 640-point k-mesh for the field's response in a reduced basis, spin-polarised): 19 min on 32 vCPUs (AMD EPYC).", "Together these used 14 vCPU-hours."]}}